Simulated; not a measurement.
{"material": "NiGe on AlAs(001)", "family": "semiconductors under one contact", "design": {"semiconductor": "AlAs", "face": "(001)", "contact": "NiGe"}, "name": "NiGe on AlAs(001)", "semiconductor": "AlAs", "semiconductor_face": "(001)", "contact": "NiGe", "contact_structure": "MnP type", "contact_space_group": "Pnma", "spin": "none, so any magnetic order is left out", "terminating_element": null, "segregated_element": null, "method": "Periodic cells of alternating semiconductor and contact, each with two interfaces and its own orientation of the contact, which takes the strain. The learned potential PET-MAD chose each cell's endings and arrangement. Our DFT code then relaxed all but the semiconductor's middle in r²SCAN (PAW, 480 eV). A barrier joins r²SCAN's Fermi level to the bulk's HSE06 band edges through the electrostatic potential in that middle, with spin–orbit coupling in the valence edge. It and the interface energy are means of the cell's two interfaces. The interface energy is against the bulk semiconductor and the strained contact, whose strain energy is the learned potential's, at the chemical potentials given, which are in the middle of any range that is left free, and against the pure element for any added atoms. That with no reservoir has each cell at the potentials that favour it least, of those that the two crystals allow. A relaxation has settled once its forces are under 0.12 eV/Å and the next step promises under 0.03 eV, or once they are under 0.35 eV/Å and two steps have gained under 0.03 eV.", "check_against_measurements": {"summary": "The calculated electron barriers were compared with 84 published values, for cleanly laid metals and a few silicides on 16 semiconductors, and their difference between two semiconductors under one contact was 0.42 eV off (root mean square), or 0.38 eV without two partly finished cases. Diamond, SiC, GaN and ZnO were then set aside, as their barriers had been 0.6 to 1.2 eV off in separate checks of changing the contact, and on the other eleven it was 0.30 eV off, against 0.58 eV for predicting none, with barriers that were 0.16 eV too low on average, and nearly 0.4 eV on ZnS, ZnTe and CdTe. The difference between two contacts on one III–V crystal was worse than predicting none, and so was that between two nitrides or other such compounds on Si or Ge. On Ge, counting a later comparison, six of the seven contacts that were calculated under 0.35 eV measure 0.49 to 0.60. The ordered alloys, InAs, GaSb, AlSb, AlP, BP, BAs, BeTe, CdSe, the polar faces of CdS, compound contacts on any of these but Si and Ge, hole barriers, interface energies and the effect of changing the face are unchecked.", "properties": {"electron barrier": {"bar": "missed, with an error in a change of 0.42 eV, against a bar of 0.40 and 1.50 for predicting no change, once two partly finished cases are counted", "least_change_taken_as_resolved": "0.45 eV"}}, "failed": {"a barrier's change between two contacts on one III–V crystal": "an error in a change of 0.22 eV, against a bar of 0.40 and 0.17 for predicting no change", "a barrier's change between two nitrides or other such compounds on Si or Ge": "an error in a change of 0.36 eV, against a bar of 0.40 and 0.26 for predicting no change"}}, "notes": ["arsenic's chemical potential is against its layers as r²SCAN relaxed them, which lie much further apart than in grey arsenic", "every interface is clean and at 0 K; the search lets the outer 3 to 4 Å of each crystal mix, which for a reactive metal can take up most or all of the contact, as that may be only 11 Å thick", "the search is short and can miss the lowest arrangement, and the barriers have no image lowering or band bending", "the k-mesh is shifted to leave out the zone's centre, so states at a band's very edge aren't sampled; a negative barrier means that the Fermi level lies in the band, and its size is rough", "VASP supplied the band edges' small steps from the k-mesh to the true extrema, and the spin–orbit shift"], "caution": "Some of these results are doubtful; see the notes after them.", "electron_barrier_eV": 0.83, "hole_barrier_eV": 1.16, "hse06_band_gap_eV": 1.99, "interface_energy_J_per_m2": 1.37, "interface_energy_with_no_reservoir_J_per_m2": 1.86, "values_are": "means over the cells", "cells_without_a_result": 0, "barrier_standard_error_eV": 0.07, "barrier_standard_error_is": "from the 0.14 eV by which such a contact's cells usually scatter", "chemical_potentials_against_the_elements_eV": {"Al": -0.63, "As": -0.63, "Ni": -0.26, "Ge": -0.26}, "cells": [{"contact_face": "(100)", "contact_strains_percent": [1.2, -4.6], "area_angstrom2": 96.7, "formula": "Al48As54Ge50Ni62", "electron_barrier_eV": 0.8, "hole_barrier_eV": 1.19, "interface_energy_J_per_m2": 1.36, "k_mesh": [4, 4, 1], "largest_force_eV_per_angstrom": 0.054, "relaxation_settled": true, "thickest_mixed_layer_angstrom": 0.0, "contact_atoms": 112, "contact_atoms_over_3.6_angstrom_from_the_semiconductors": 75, "structure_from_the_learned_potential": {"lattice_angstrom": [[4.014, 8.028, 0.0], [-8.028, 8.028, 0.0], [0.102, 3.986, 39.121]], "species": ["Ni", "Ni", "Ni", "Ni", "Ni", "Ni", "Ni", "Ni", "Ni", "Ni", "Ge", "Ge", "Ge", "Ge", "Ge", "Ge", "Ge", "Ge", "Ge", "Ge", "Ni", "Ni", "Ni", "Ni", "Ni", "Ni", "Ni", "Ni", "Ni", "Ni", "As", "As", "As", "As", "As", "As", "Al", "Al", "Al", "Al", "Al", "Al", "As", "As", "As", "As", "As", "As", "Al", "Al", "Al", "Al", "Al", "Al", "As", "As", "As", "As", "As", "As", "Al", "Al", "Al", "Al", "Al", "Al", "As", "As", "As", "As", "As", "As", "Al", "Al", "Al", "Al", "Al", "Al", "As", "As", "As", "As", "As", "As", "Al", "Al", "Al", "Al", "Al", "Al", "As", "As", "As", "As", "As", "As", "Al", "Al", "Al", "Al", "Al", "Al", "As", "As", "As", "As", "As", "As", "Al", "Al", "Al", "Al", "Al", "Al", "As", "As", "As", "As", "As", "As", "Al", "Al", "Al", "Al", "Al", "Al", "As", "As", "As", "As", "As", "Ni", "As", "Ni", "Ni", "Ni", "Ni", "Ni", "Ni", "Ni", "Ni", "Ni", "Ni", "Ni", "Ge", "Ge", "Ge", "Ge", "Ge", "Ge", "Ge", "Ge", "Ge", "Ge", "Ni", "Ni", "Ni", "Ni", "Ni", "Ni", "Ni", "Ni", "Ni", "Ni", "Ge", "Ge", "Ge", "Ge", "Ge", "Ge", "Ge", "Ge", "Ge", "Ge", "Ni", "Ni", "Ni", "Ni", "Ni", "Ni", "Ni", "Ni", "Ni", "Ni", "Ge", "Ge", "Ge", "Ge", "Ge", "Ge", "Ge", "Ge", "Ge", "Ge", "Ni", "Ni", "Ni", "Ni", "Ni", "Ni", "Ni", "Ni", "Ni", "Ni", "Ge", "Ge", "Ge", "Ge", "Ge", "Ge", "Ge", "Ge", "Ge", "Ge"], "cartesian_positions_angstrom": [[-6.656, 9.25, -15.524], [-5.815, 5.906, -15.519], [0.57, 4.373, -15.479], [-0.196, 7.693, -15.444], [2.351, 6.59, -15.429], [-3.238, 4.983, -15.407], [-0.944, 10.864, -15.368], [-4.086, 8.374, -15.398], [-4.863, 11.448, -15.341], [1.496, 9.904, -15.332], [-3.45, 15.271, -14.536], [-0.354, 2.416, -14.444], [-1.053, 5.754, -14.403], [-1.942, 8.922, -14.372], [-2.612, 12.084, -14.273], [-4.295, 6.469, -13.91], [1.384, 8.031, -13.723], [1.958, 4.808, -13.68], [-5.232, 9.725, -13.661], [0.484, 11.398, -13.476], [-7.345, 8.942, -12.97], [3.09, 6.713, -12.913], [-0.169, 4.142, -12.85], [-2.395, 14.018, -12.843], [-0.774, 7.638, -12.78], [-3.53, 8.316, -12.746], [-4.224, 11.824, -12.705], [-2.554, 5.418, -12.69], [-1.736, 10.54, -12.629], [-1.825, 1.955, -12.647], [0.039, 9.47, -11.518], [-0.135, 5.915, -11.383], [-4.159, 6.498, -11.345], [0.124, 2.391, -11.302], [-3.832, 10.071, -11.255], [-4.044, 13.594, -11.179], [2.047, 10.007, -10.025], [-2.1, 5.968, -9.974], [1.898, 6.022, -9.967], [-5.92, 10.073, -9.908], [-1.807, 10.081, -9.907], [-2.042, 14.057, -9.884], [2.01, 8.028, -8.57], [-2.081, 3.969, -8.561], [-2.0, 8.012, -8.563], [-6.049, 8.057, -8.516], [2.004, 4.038, -8.496], [-1.926, 12.057, -8.48], [-0.003, 8.009, -7.122], [-0.038, 4.0, -7.129], [-4.0, 8.044, -7.118], [-4.0, 12.054, -7.103], [3.988, 8.036, -7.093], [-3.984, 4.008, -7.032], [-0.011, 2.013, -5.687], [-0.004, 6.004, -5.701], [0.001, 10.003, -5.676], [-4.007, 6.044, -5.68], [-4.013, 10.044, -5.694], [-4.009, 14.054, -5.686], [-2.007, 14.048, -4.257], [-6.021, 10.034, -4.257], [2.007, 6.021, -4.257], [-2.007, 2.007, -4.257], [-2.007, 6.021, -4.257], [-2.007, 10.034, -4.257], [-6.021, 8.028, -2.838], [2.007, 4.014, -2.838], [2.007, 8.028, -2.838], [-2.007, 4.014, -2.838], [-2.007, 8.028, -2.838], [-2.007, 12.041, -2.838], [-4.014, 4.014, -1.419], [-4.014, 8.028, -1.419], [-4.014, 12.041, -1.419], [0.0, 0.0, -1.419], [0.0, 4.014, -1.419], [0.0, 8.028, -1.419], [-4.014, 6.021, 0.0], [-4.014, 10.034, 0.0], [-4.014, 14.048, 0.0], [0.0, 2.007, 0.0], [0.0, 6.021, 0.0], [0.0, 10.034, 0.0], [2.007, 10.034, 1.419], [-2.007, 6.021, 1.419], [-2.007, 10.034, 1.419], [-6.021, 6.021, 1.419], [-6.021, 10.034, 1.419], [2.007, 6.021, 1.419], [-2.007, 4.014, 2.838], [-2.007, 8.028, 2.838], [-2.007, 12.041, 2.838], [-6.021, 8.028, 2.838], [2.007, 4.014, 2.838], [2.007, 8.028, 2.838], [0.0, 0.0, 4.257], [0.0, 4.014, 4.257], [0.0, 8.028, 4.257], [-4.014, 4.014, 4.257], [-4.014, 8.028, 4.257], [-4.014, 12.041, 4.257], [-0.016, 2.007, 5.687], [0.012, 6.016, 5.688], [0.012, 10.043, 5.676], [-3.976, 6.021, 5.691], [-4.031, 10.036, 5.694], [-4.028, 14.043, 5.685], [-6.009, 6.03, 7.046], [-1.996, 10.05, 7.063], [-6.05, 10.056, 7.11], [2.0, 10.032, 7.119], [-1.969, 6.001, 7.13], [1.999, 6.001, 7.128], [-6.054, 8.006, 8.488], [-1.899, 8.072, 8.495], [-2.025, 12.07, 8.502], [-2.012, 3.987, 8.568], [1.998, 8.015, 8.556], [1.96, 4.009, 8.578], [-3.974, 8.101, 9.73], [-0.055, 11.998, 9.947], [-4.023, 15.991, 9.954], [-4.016, 12.067, 9.942], [-0.033, 3.901, 10.065], [0.039, 7.999, 10.039], [-3.856, 6.14, 11.163], [-4.036, 10.014, 11.246], [0.44, 10.055, 11.455], [-4.366, 14.007, 11.403], [-0.31, 5.98, 11.44], [-2.09, 13.191, 11.423], [0.223, 1.846, 11.473], [-1.896, 10.75, 11.998], [-3.97, 4.12, 12.48], [1.61, 5.447, 12.802], [-4.015, 12.084, 12.775], [-5.784, 10.003, 12.816], [-1.612, 2.502, 12.809], [-2.27, 6.05, 12.9], [3.302, 7.694, 12.911], [0.724, 8.232, 12.888], [-4.872, 6.669, 13.085], [-3.276, 8.852, 13.072], [0.614, 3.392, 13.712], [-1.14, 9.472, 13.764], [-1.897, 12.705, 13.729], [-6.567, 8.025, 13.807], [-0.174, 6.45, 14.004], [-2.605, 4.054, 14.327], [-4.886, 13.723, 14.465], [-4.273, 10.447, 14.513], [2.22, 8.93, 14.53], [-3.366, 7.208, 14.684], [-0.762, 11.358, 15.41], [-6.433, 9.89, 15.455], [0.047, 8.358, 15.526], [0.897, 5.002, 15.53], [-0.891, 2.898, 15.49], [-5.589, 6.563, 15.543], [-4.086, 15.664, 15.561], [-3.294, 12.351, 15.556], [-1.706, 5.844, 15.608], [-2.574, 9.233, 15.646], [0.969, 10.25, 16.571], [-3.902, 5.26, 16.572], [-4.77, 8.563, 16.598], [-5.47, 11.775, 16.587], [1.743, 6.989, 16.564], [-1.482, 7.753, 17.196], [-2.24, 10.98, 17.226], [-3.106, 14.172, 17.208], [0.123, 1.391, 17.186], [-0.621, 4.533, 17.248], [0.703, 8.419, 18.213], [-0.098, 11.588, 18.268], [-4.929, 6.754, 18.213], [-5.724, 10.029, 18.245], [1.519, 5.189, 18.234], [-3.182, 9.035, 18.276], [-3.962, 12.231, 18.288], [3.26, 7.458, 18.266], [-1.557, 2.619, 18.302], [-2.358, 5.796, 18.26], [-0.996, 9.656, 19.307], [-1.804, 12.859, 19.304], [-6.606, 8.064, 19.273], [0.618, 3.245, 19.334], [-0.179, 6.465, 19.28], [-3.401, 7.246, 19.893], [-4.196, 10.474, 19.944], [-5.003, 13.684, 19.928], [2.213, 8.854, 19.933], [-2.599, 4.044, 19.956], [0.049, 8.213, 20.951], [-0.763, 11.455, 20.974], [-5.572, 6.621, 20.923], [-6.361, 9.817, 20.957], [0.836, 5.036, 20.953], [-2.51, 9.19, 20.99], [-3.314, 12.431, 21.02], [-4.099, 15.611, 20.979], [-0.914, 2.753, 21.013], [-1.71, 5.996, 20.966], [0.906, 10.167, 22.032], [-3.878, 5.39, 22.028], [-4.649, 8.52, 21.995], [-5.488, 11.781, 22.02], [1.774, 6.974, 22.017], [-1.489, 7.737, 22.625], [-2.302, 10.978, 22.662], [-3.031, 14.246, 22.671], [0.129, 1.284, 22.646], [-0.741, 4.558, 22.634]]}, "structure_relaxed_in_r2scan": {"lattice_angstrom": [[4.014, 8.028, 0.0], [-8.028, 8.028, 0.0], [0.106, 3.989, 39.128]], "species": ["Ni", "Ni", "Ni", "Ni", "Ni", "Ni", "Ni", "Ni", "Ni", "Ni", "Ge", "Ge", "Ge", "Ge", "Ge", "Ge", "Ge", "Ge", "Ge", "Ge", "Ni", "Ni", "Ni", "Ni", "Ni", "Ni", "Ni", "Ni", "Ni", "Ni", "As", "As", "As", "As", "As", "As", "Al", "Al", "Al", "Al", "Al", "Al", "As", "As", "As", "As", "As", "As", "Al", "Al", "Al", "Al", "Al", "Al", "As", "As", "As", "As", "As", "As", "Al", "Al", "Al", "Al", "Al", "Al", "As", "As", "As", "As", "As", "As", "Al", "Al", "Al", "Al", "Al", "Al", "As", "As", "As", "As", "As", "As", "Al", "Al", "Al", "Al", "Al", "Al", "As", "As", "As", "As", "As", "As", "Al", "Al", "Al", "Al", "Al", "Al", "As", "As", "As", "As", "As", "As", "Al", "Al", "Al", "Al", "Al", "Al", "As", "As", "As", "As", "As", "As", "Al", "Al", "Al", "Al", "Al", "Al", "As", "As", "As", "As", "As", "Ni", "As", "Ni", "Ni", "Ni", "Ni", "Ni", "Ni", "Ni", "Ni", "Ni", "Ni", "Ni", "Ge", "Ge", "Ge", "Ge", "Ge", "Ge", "Ge", "Ge", "Ge", "Ge", "Ni", "Ni", "Ni", "Ni", "Ni", "Ni", "Ni", "Ni", "Ni", "Ni", "Ge", "Ge", "Ge", "Ge", "Ge", "Ge", "Ge", "Ge", "Ge", "Ge", "Ni", "Ni", "Ni", "Ni", "Ni", "Ni", "Ni", "Ni", "Ni", "Ni", "Ge", "Ge", "Ge", "Ge", "Ge", "Ge", "Ge", "Ge", "Ge", "Ge", "Ni", "Ni", "Ni", "Ni", "Ni", "Ni", "Ni", "Ni", "Ni", "Ni", "Ge", "Ge", "Ge", "Ge", "Ge", "Ge", "Ge", "Ge", "Ge", "Ge"], "cartesian_positions_angstrom": [[-6.659, 9.252, -15.506], [-5.806, 5.882, -15.504], [0.565, 4.376, -15.471], [-0.194, 7.687, -15.443], [2.341, 6.574, -15.41], [-3.266, 4.968, -15.427], [-0.946, 10.87, -15.367], [-4.107, 8.38, -15.404], [-4.889, 11.453, -15.324], [1.483, 9.908, -15.322], [-3.441, 15.236, -14.533], [-0.369, 2.412, -14.413], [-1.086, 5.75, -14.409], [-1.957, 8.908, -14.375], [-2.621, 12.065, -14.25], [-4.258, 6.478, -13.929], [1.38, 8.025, -13.718], [1.94, 4.793, -13.665], [-5.247, 9.72, -13.627], [0.493, 11.412, -13.457], [-7.371, 8.895, -12.976], [3.086, 6.7, -12.902], [-0.172, 4.17, -12.82], [-2.34, 14.019, -12.835], [-0.768, 7.657, -12.766], [-3.541, 8.309, -12.744], [-4.241, 11.859, -12.686], [-2.547, 5.438, -12.664], [-1.704, 10.495, -12.648], [-1.847, 1.945, -12.643], [0.04, 9.492, -11.478], [-0.121, 5.95, -11.367], [-4.187, 6.462, -11.351], [0.133, 2.361, -11.322], [-3.865, 10.081, -11.273], [-4.004, 13.604, -11.177], [2.074, 10.007, -10.026], [-2.118, 5.971, -9.986], [1.916, 6.044, -9.965], [-5.93, 10.079, -9.901], [-1.835, 10.092, -9.922], [-2.033, 14.044, -9.851], [2.017, 8.04, -8.55], [-2.07, 3.971, -8.56], [-2.006, 8.018, -8.569], [-6.047, 8.056, -8.504], [2.013, 4.053, -8.494], [-1.928, 12.046, -8.455], [-0.006, 8.013, -7.131], [-0.033, 4.007, -7.132], [-3.999, 8.04, -7.12], [-3.998, 12.056, -7.093], [3.994, 8.037, -7.087], [-3.975, 4.005, -7.032], [-0.009, 2.018, -5.68], [-0.003, 6.012, -5.695], [0.001, 10.003, -5.668], [-4.005, 6.043, -5.671], [-4.013, 10.04, -5.684], [-4.009, 14.057, -5.672], [-2.007, 14.048, -4.257], [-6.021, 10.034, -4.257], [2.007, 6.021, -4.257], [-2.007, 2.007, -4.257], [-2.007, 6.021, -4.257], [-2.007, 10.034, -4.257], [-6.021, 8.028, -2.838], [2.007, 4.014, -2.838], [2.007, 8.028, -2.838], [-2.007, 4.014, -2.838], [-2.007, 8.028, -2.838], [-2.007, 12.041, -2.838], [-4.014, 4.014, -1.419], [-4.014, 8.028, -1.419], [-4.014, 12.041, -1.419], [0.0, 0.0, -1.419], [0.0, 4.014, -1.419], [0.0, 8.028, -1.419], [-4.014, 6.021, 0.0], [-4.014, 10.034, 0.0], [-4.014, 14.048, 0.0], [0.0, 2.007, 0.0], [0.0, 6.021, 0.0], [0.0, 10.034, 0.0], [2.007, 10.034, 1.419], [-2.007, 6.021, 1.419], [-2.007, 10.034, 1.419], [-6.021, 6.021, 1.419], [-6.021, 10.034, 1.419], [2.007, 6.021, 1.419], [-2.007, 4.014, 2.838], [-2.007, 8.028, 2.838], [-2.007, 12.041, 2.838], [-6.021, 8.028, 2.838], [2.007, 4.014, 2.838], [2.007, 8.028, 2.838], [0.0, 0.0, 4.257], [0.0, 4.014, 4.257], [0.0, 8.028, 4.257], [-4.014, 4.014, 4.257], [-4.014, 8.028, 4.257], [-4.014, 12.041, 4.257], [-0.018, 2.004, 5.678], [0.013, 6.02, 5.677], [0.012, 10.04, 5.669], [-3.979, 6.025, 5.684], [-4.03, 10.034, 5.691], [-4.018, 14.046, 5.674], [-6.006, 6.033, 7.06], [-1.994, 10.047, 7.072], [-6.053, 10.041, 7.11], [1.999, 10.023, 7.123], [-1.97, 6.011, 7.127], [2.009, 6.015, 7.113], [-6.065, 8.005, 8.507], [-1.901, 8.07, 8.503], [-2.016, 12.072, 8.505], [-2.015, 3.99, 8.544], [2.004, 8.009, 8.559], [1.971, 4.02, 8.535], [-3.976, 8.092, 9.76], [-0.039, 12.0, 9.96], [-4.032, 16.009, 9.999], [-4.027, 12.053, 9.932], [-0.016, 3.916, 10.013], [0.042, 7.982, 10.059], [-3.837, 6.118, 11.169], [-4.036, 10.019, 11.246], [0.53, 10.051, 11.407], [-4.358, 13.987, 11.404], [-0.321, 5.946, 11.421], [-2.07, 13.147, 11.419], [0.24, 1.918, 11.436], [-1.888, 10.71, 11.94], [-3.98, 4.035, 12.503], [1.605, 5.43, 12.773], [-4.01, 12.099, 12.803], [-5.779, 9.999, 12.805], [-1.596, 2.49, 12.806], [-2.263, 6.012, 12.9], [3.298, 7.61, 12.952], [0.705, 8.255, 12.875], [-4.883, 6.658, 13.082], [-3.266, 8.838, 13.067], [0.62, 3.384, 13.696], [-1.131, 9.501, 13.736], [-1.884, 12.692, 13.726], [-6.567, 8.026, 13.785], [-0.159, 6.459, 13.974], [-2.608, 4.042, 14.341], [-4.927, 13.705, 14.482], [-4.269, 10.428, 14.505], [2.21, 8.91, 14.523], [-3.364, 7.192, 14.671], [-0.784, 11.346, 15.422], [-6.437, 9.872, 15.444], [0.03, 8.353, 15.521], [0.88, 5.011, 15.52], [-0.878, 2.874, 15.476], [-5.586, 6.571, 15.539], [-4.073, 15.666, 15.551], [-3.293, 12.355, 15.539], [-1.686, 5.861, 15.596], [-2.55, 9.236, 15.628], [0.966, 10.245, 16.561], [-3.909, 5.257, 16.56], [-4.755, 8.57, 16.583], [-5.483, 11.776, 16.574], [1.736, 7.005, 16.555], [-1.481, 7.758, 17.209], [-2.262, 10.985, 17.24], [-3.112, 14.173, 17.203], [0.118, 1.388, 17.185], [-0.632, 4.531, 17.247], [0.711, 8.409, 18.232], [-0.088, 11.588, 18.269], [-4.92, 6.76, 18.209], [-5.713, 10.015, 18.237], [1.52, 5.207, 18.232], [-3.19, 9.017, 18.279], [-3.993, 12.235, 18.29], [3.248, 7.448, 18.266], [-1.567, 2.604, 18.3], [-2.374, 5.798, 18.243], [-0.993, 9.651, 19.303], [-1.81, 12.85, 19.282], [-6.605, 8.054, 19.268], [0.621, 3.241, 19.302], [-0.185, 6.453, 19.282], [-3.394, 7.232, 19.913], [-4.206, 10.468, 19.954], [-5.012, 13.678, 19.95], [2.217, 8.853, 19.957], [-2.591, 4.031, 19.963], [0.03, 8.217, 20.961], [-0.78, 11.458, 20.978], [-5.588, 6.59, 20.918], [-6.384, 9.83, 20.969], [0.819, 5.009, 20.966], [-2.512, 9.203, 20.99], [-3.31, 12.432, 21.024], [-4.091, 15.613, 20.978], [-0.896, 2.765, 21.005], [-1.701, 5.981, 20.98], [0.906, 10.176, 22.034], [-3.883, 5.394, 22.034], [-4.672, 8.515, 21.971], [-5.498, 11.786, 22.03], [1.762, 6.971, 22.019], [-1.49, 7.744, 22.634], [-2.306, 10.993, 22.679], [-3.042, 14.262, 22.689], [0.118, 1.283, 22.661], [-0.748, 4.55, 22.665]]}}, {"contact_face": "(100)", "contact_strains_percent": [-1.3, -2.2], "area_angstrom2": 96.7, "formula": "Al48As54Ge60Ni69", "electron_barrier_eV": 0.81, "hole_barrier_eV": 1.18, "interface_energy_J_per_m2": 1.36, "k_mesh": [6, 2, 1], "largest_force_eV_per_angstrom": 0.062, "relaxation_settled": true, "thickest_mixed_layer_angstrom": 0.0, "contact_atoms": 129, "contact_atoms_over_3.6_angstrom_from_the_semiconductors": 90, "structure_from_the_learned_potential": {"lattice_angstrom": [[4.014, 4.014, 0.0], [-12.041, 12.041, 0.0], [4.856, -0.935, 41.629]], "species": ["Ni", "Ni", "Ni", "Ni", "Ni", "Ni", "Ni", "Ni", "Ni", "Ni", "Ge", "Ge", "Ge", "Ge", "Ge", "Ge", "Ge", "Ge", "Ge", "Ge", "Ni", "Ni", "Ni", "Ni", "Ni", "Ni", "Ni", "Ni", "Ni", "As", "As", "As", "As", "As", "As", "Al", "Al", "Al", "Al", "Al", "Al", "As", "As", "As", "As", "As", "As", "Al", "Al", "Al", "Al", "Al", "Al", "As", "As", "As", "As", "As", "As", "Al", "Al", "Al", "Al", "Al", "Al", "As", "As", "As", "As", "As", "As", "Al", "Al", "Al", "Al", "Al", "Al", "As", "As", "As", "As", "As", "As", "Al", "Al", "Al", "Al", "Al", "Al", "As", "As", "As", "As", "As", "As", "Al", "Al", "Al", "Al", "Al", "Al", "As", "As", "As", "As", "As", "As", "Al", "Al", "Al", "Al", "Al", "Al", "As", "As", "As", "As", "As", "As", "Al", "Al", "Al", "Al", "Al", "Al", "As", "As", "As", "As", "As", "As", "Ni", "Ni", "Ni", "Ni", "Ni", "Ni", "Ni", "Ni", "Ni", "Ni", "Ge", "Ge", "Ge", "Ge", "Ge", "Ge", "Ge", "Ge", "Ge", "Ge", "Ni", "Ni", "Ni", "Ni", "Ni", "Ni", "Ni", "Ni", "Ni", "Ni", "Ge", "Ge", "Ge", "Ge", "Ge", "Ge", "Ge", "Ge", "Ge", "Ge", "Ni", "Ni", "Ni", "Ni", "Ni", "Ni", "Ni", "Ni", "Ni", "Ni", "Ge", "Ge", "Ge", "Ge", "Ge", "Ge", "Ge", "Ge", "Ge", "Ge", "Ni", "Ni", "Ni", "Ni", "Ni", "Ni", "Ni", "Ni", "Ni", "Ni", "Ge", "Ge", "Ge", "Ge", "Ge", "Ge", "Ge", "Ge", "Ge", "Ge", "Ni", "Ni", "Ni", "Ni", "Ni", "Ni", "Ni", "Ni", "Ni", "Ni", "Ge", "Ge", "Ge", "Ge", "Ge", "Ge", "Ge", "Ge", "Ge", "Ge"], "cartesian_positions_angstrom": [[-4.979, 5.251, -15.532], [-0.103, 0.586, -15.408], [-2.482, 2.892, -15.397], [-7.389, 7.764, -15.425], [-9.609, 10.138, -15.384], [-9.333, 12.89, -15.379], [-4.6, 8.04, -15.407], [-2.119, 5.544, -15.384], [0.168, 3.299, -15.314], [-6.995, 10.471, -15.324], [-7.694, 14.535, -14.473], [-0.635, 7.21, -14.4], [-2.995, 9.648, -14.369], [-5.482, 12.082, -14.279], [1.875, 4.878, -14.235], [-3.843, 6.305, -13.92], [1.079, 1.72, -13.73], [-6.15, 8.782, -13.742], [-1.499, 3.962, -13.579], [-8.546, 11.246, -13.563], [-8.84, 13.409, -12.906], [-3.777, 11.377, -12.837], [3.656, 4.036, -12.769], [-4.071, 8.276, -12.786], [-1.871, 6.143, -12.71], [0.618, 3.805, -12.671], [-6.231, 13.768, -12.634], [-6.425, 10.799, -12.588], [-3.61, 4.122, -12.508], [0.191, 5.937, -11.55], [-8.081, 9.379, -11.538], [-0.081, 1.939, -11.332], [-4.025, 6.256, -11.35], [-4.124, 9.884, -11.164], [-8.037, 14.499, -11.124], [-1.869, 6.038, -10.068], [-9.965, 9.988, -9.962], [-6.199, 10.044, -9.936], [1.911, 1.959, -9.916], [1.963, 6.033, -9.877], [-2.034, 10.061, -9.898], [-2.001, 4.075, -8.563], [-1.952, 8.01, -8.567], [-9.968, 11.996, -8.523], [-6.078, 12.034, -8.516], [1.978, 3.994, -8.506], [-6.051, 8.046, -8.502], [-8.022, 16.037, -7.131], [-3.987, 8.027, -7.137], [-3.99, 4.038, -7.109], [-0.018, 4.023, -7.088], [-4.042, 12.014, -7.092], [-8.033, 12.049, -7.044], [-8.032, 10.015, -5.679], [-8.026, 14.062, -5.669], [-4.012, 6.038, -5.69], [-4.014, 10.013, -5.688], [0.0, 1.993, -5.698], [0.002, 6.039, -5.686], [-6.021, 6.021, -4.257], [-6.021, 10.034, -4.257], [-2.007, 2.007, -4.257], [-2.007, 6.021, -4.257], [-10.034, 10.034, -4.257], [2.007, 2.007, -4.257], [-6.021, 8.028, -2.838], [-6.021, 12.041, -2.838], [-2.007, 4.014, -2.838], [-2.007, 8.028, -2.838], [-10.034, 12.041, -2.838], [2.007, 4.014, -2.838], [-4.014, 4.014, -1.419], [-4.014, 8.028, -1.419], [0.0, 0.0, -1.419], [0.0, 4.014, -1.419], [-8.028, 8.028, -1.419], [-8.028, 12.041, -1.419], [-4.014, 6.021, 0.0], [-4.014, 10.034, 0.0], [0.0, 2.007, 0.0], [0.0, 6.021, 0.0], [-8.028, 10.034, 0.0], [-8.028, 14.048, 0.0], [-2.007, 2.007, 1.419], [-2.007, 6.021, 1.419], [-10.034, 10.034, 1.419], [2.007, 2.007, 1.419], [-6.021, 6.021, 1.419], [-6.021, 10.034, 1.419], [-2.007, 4.014, 2.838], [-2.007, 8.028, 2.838], [-10.034, 12.041, 2.838], [2.007, 4.014, 2.838], [-6.021, 8.028, 2.838], [-6.021, 12.041, 2.838], [0.0, 0.0, 4.257], [0.0, 4.014, 4.257], [-8.028, 8.028, 4.257], [-8.028, 12.041, 4.257], [-4.014, 4.014, 4.257], [-4.014, 8.028, 4.257], [0.002, 2.014, 5.648], [-0.032, 6.034, 5.69], [-8.034, 10.024, 5.678], [-8.006, 14.043, 5.68], [-4.039, 6.021, 5.703], [-3.976, 10.026, 5.722], [-10.036, 14.05, 7.046], [-1.999, 2.051, 7.038], [-6.024, 10.007, 7.073], [-2.048, 6.046, 7.115], [-6.008, 14.024, 7.118], [-5.995, 6.002, 7.203], [1.983, 4.055, 8.407], [-10.039, 12.06, 8.471], [-1.999, 4.024, 8.524], [-6.036, 11.972, 8.531], [-6.022, 8.073, 8.596], [-1.998, 7.97, 8.651], [3.957, 4.076, 9.812], [0.032, 4.119, 9.883], [-8.043, 12.137, 9.931], [-4.05, 12.041, 9.977], [-4.041, 8.128, 10.074], [0.084, 7.777, 10.014], [-4.138, 5.907, 11.142], [-8.724, 10.094, 11.142], [0.344, 2.072, 11.143], [-8.153, 14.171, 11.3], [-3.627, 10.163, 11.562], [0.861, 5.818, 11.541], [-0.471, 3.995, 12.58], [-3.513, 3.87, 12.624], [-5.132, 8.65, 12.657], [-10.055, 13.617, 12.669], [-8.02, 8.397, 12.69], [-10.329, 10.551, 12.764], [-1.096, 1.338, 12.749], [-5.65, 5.966, 12.85], [-7.699, 11.052, 12.898], [-3.021, 6.38, 12.992], [-5.551, 10.775, 13.595], [-0.862, 6.083, 13.624], [1.593, 3.631, 13.687], [-3.173, 8.454, 13.857], [-8.033, 13.161, 13.768], [-11.318, 12.374, 14.159], [-1.714, 2.975, 14.27], [-6.396, 7.684, 14.327], [-8.826, 9.901, 14.484], [-4.12, 5.189, 14.557], [-0.054, 4.446, 15.297], [-9.697, 14.028, 15.289], [-4.858, 9.245, 15.413], [-7.205, 11.538, 15.39], [2.679, 4.815, 15.346], [-4.461, 11.825, 15.426], [-2.449, 6.778, 15.471], [0.273, 7.082, 15.435], [-6.937, 14.382, 15.402], [-2.186, 9.65, 15.535], [-6.941, 9.473, 16.482], [-9.355, 11.948, 16.394], [0.259, 2.319, 16.348], [-2.124, 4.672, 16.472], [-4.55, 7.162, 16.514], [-3.776, 10.319, 17.182], [-6.133, 12.727, 17.05], [-8.579, 15.174, 16.983], [1.069, 5.487, 17.059], [-1.327, 7.932, 17.115], [-5.344, 8.741, 18.153], [-7.757, 11.147, 18.058], [-10.165, 13.569, 18.012], [-0.498, 3.886, 18.07], [-2.925, 6.319, 18.107], [-8.082, 8.423, 18.185], [-10.49, 10.826, 18.086], [-0.828, 1.196, 18.084], [-3.243, 3.568, 18.163], [-5.662, 6.003, 18.194], [-5.668, 10.851, 19.168], [-8.06, 13.256, 19.091], [1.603, 3.609, 19.11], [-0.817, 5.99, 19.147], [-3.244, 8.415, 19.188], [-6.469, 7.625, 19.834], [-8.872, 10.06, 19.778], [-11.255, 12.444, 19.74], [-1.616, 2.784, 19.783], [-4.037, 5.196, 19.808], [-4.874, 9.234, 20.814], [-7.274, 11.652, 20.784], [-9.66, 14.022, 20.754], [-0.027, 4.38, 20.781], [-2.439, 6.786, 20.793], [-4.56, 11.977, 20.873], [-6.957, 14.356, 20.818], [2.704, 4.699, 20.829], [0.296, 7.105, 20.855], [-2.124, 9.538, 20.878], [-6.978, 9.55, 21.871], [-9.369, 11.922, 21.83], [0.281, 2.277, 21.828], [-2.135, 4.689, 21.858], [-4.547, 7.129, 21.854], [-3.75, 10.359, 22.51], [-6.17, 12.749, 22.51], [-8.557, 15.121, 22.475], [1.086, 5.488, 22.491], [-1.335, 7.905, 22.495], [-5.338, 8.757, 23.498], [-7.752, 11.158, 23.524], [-10.138, 13.527, 23.467], [-0.51, 3.898, 23.475], [-2.956, 6.323, 23.492], [-8.081, 8.449, 23.594], [-10.473, 10.836, 23.555], [-0.817, 1.155, 23.537], [-3.263, 3.576, 23.56], [-5.652, 5.998, 23.553], [-5.642, 10.842, 24.592], [-8.048, 13.272, 24.559], [1.598, 3.569, 24.522], [-0.882, 6.006, 24.536], [-3.225, 8.441, 24.544], [-6.41, 7.615, 25.201], [-8.9, 10.078, 25.251], [-11.218, 12.454, 25.214], [-1.649, 2.731, 25.156], [-4.058, 5.208, 25.217]]}, "structure_relaxed_in_r2scan": {"lattice_angstrom": [[4.014, 4.014, 0.0], [-12.041, 12.041, 0.0], [4.863, -0.928, 41.638]], "species": ["Ni", "Ni", "Ni", "Ni", "Ni", "Ni", "Ni", "Ni", "Ni", "Ni", "Ge", "Ge", "Ge", "Ge", "Ge", "Ge", "Ge", "Ge", "Ge", "Ge", "Ni", "Ni", "Ni", "Ni", "Ni", "Ni", "Ni", "Ni", "Ni", "As", "As", "As", "As", "As", "As", "Al", "Al", "Al", "Al", "Al", "Al", "As", "As", "As", "As", "As", "As", "Al", "Al", "Al", "Al", "Al", "Al", "As", "As", "As", "As", "As", "As", "Al", "Al", "Al", "Al", "Al", "Al", "As", "As", "As", "As", "As", "As", "Al", "Al", "Al", "Al", "Al", "Al", "As", "As", "As", "As", "As", "As", "Al", "Al", "Al", "Al", "Al", "Al", "As", "As", "As", "As", "As", "As", "Al", "Al", "Al", "Al", "Al", "Al", "As", "As", "As", "As", "As", "As", "Al", "Al", "Al", "Al", "Al", "Al", "As", "As", "As", "As", "As", "As", "Al", "Al", "Al", "Al", "Al", "Al", "As", "As", "As", "As", "As", "As", "Ni", "Ni", "Ni", "Ni", "Ni", "Ni", "Ni", "Ni", "Ni", "Ni", "Ge", "Ge", "Ge", "Ge", "Ge", "Ge", "Ge", "Ge", "Ge", "Ge", "Ni", "Ni", "Ni", "Ni", "Ni", "Ni", "Ni", "Ni", "Ni", "Ni", "Ge", "Ge", "Ge", "Ge", "Ge", "Ge", "Ge", "Ge", "Ge", "Ge", "Ni", "Ni", "Ni", "Ni", "Ni", "Ni", "Ni", "Ni", "Ni", "Ni", "Ge", "Ge", "Ge", "Ge", "Ge", "Ge", "Ge", "Ge", "Ge", "Ge", "Ni", "Ni", "Ni", "Ni", "Ni", "Ni", "Ni", "Ni", "Ni", "Ni", "Ge", "Ge", "Ge", "Ge", "Ge", "Ge", "Ge", "Ge", "Ge", "Ge", "Ni", "Ni", "Ni", "Ni", "Ni", "Ni", "Ni", "Ni", "Ni", "Ni", "Ge", "Ge", "Ge", "Ge", "Ge", "Ge", "Ge", "Ge", "Ge", "Ge"], "cartesian_positions_angstrom": [[-4.98, 5.264, -15.534], [-0.086, 0.583, -15.397], [-2.496, 2.882, -15.408], [-7.381, 7.761, -15.402], [-9.623, 10.133, -15.373], [-9.339, 12.886, -15.36], [-4.605, 8.018, -15.395], [-2.142, 5.561, -15.39], [0.166, 3.292, -15.298], [-6.996, 10.438, -15.308], [-7.711, 14.537, -14.47], [-0.671, 7.204, -14.41], [-3.007, 9.627, -14.368], [-5.481, 12.063, -14.292], [1.858, 4.856, -14.231], [-3.844, 6.266, -13.892], [1.09, 1.728, -13.711], [-6.125, 8.777, -13.7], [-1.559, 3.938, -13.581], [-8.557, 11.239, -13.557], [-8.817, 13.401, -12.892], [-3.774, 11.408, -12.81], [3.66, 4.053, -12.76], [-4.061, 8.23, -12.744], [-1.859, 6.105, -12.689], [0.534, 3.824, -12.671], [-6.2, 13.749, -12.644], [-6.44, 10.821, -12.584], [-3.696, 4.106, -12.506], [0.186, 5.928, -11.512], [-8.065, 9.396, -11.53], [-0.069, 1.946, -11.32], [-3.989, 6.215, -11.338], [-4.137, 9.883, -11.184], [-8.006, 14.49, -11.121], [-1.847, 6.042, -10.04], [-9.958, 9.989, -9.956], [-6.2, 10.064, -9.936], [1.936, 1.967, -9.933], [1.98, 6.034, -9.875], [-2.041, 10.056, -9.91], [-1.998, 4.069, -8.541], [-1.956, 8.017, -8.552], [-9.96, 12.002, -8.522], [-6.075, 12.04, -8.499], [1.98, 3.994, -8.502], [-6.044, 8.049, -8.511], [-8.014, 16.04, -7.138], [-3.992, 8.028, -7.136], [-3.991, 4.037, -7.103], [-0.011, 4.023, -7.085], [-4.035, 12.015, -7.098], [-8.033, 12.055, -7.042], [-8.03, 10.016, -5.675], [-8.025, 14.069, -5.662], [-4.013, 6.037, -5.683], [-4.014, 10.016, -5.682], [0.001, 1.993, -5.692], [0.002, 6.038, -5.677], [-6.021, 6.021, -4.257], [-6.021, 10.034, -4.257], [-2.007, 2.007, -4.257], [-2.007, 6.021, -4.257], [-10.034, 10.034, -4.257], [2.007, 2.007, -4.257], [-6.021, 8.028, -2.838], [-6.021, 12.041, -2.838], [-2.007, 4.014, -2.838], [-2.007, 8.028, -2.838], [-10.034, 12.041, -2.838], [2.007, 4.014, -2.838], [-4.014, 4.014, -1.419], [-4.014, 8.028, -1.419], [0.0, 0.0, -1.419], [0.0, 4.014, -1.419], [-8.028, 8.028, -1.419], [-8.028, 12.041, -1.419], [-4.014, 6.021, 0.0], [-4.014, 10.034, 0.0], [0.0, 2.007, 0.0], [0.0, 6.021, 0.0], [-8.028, 10.034, 0.0], [-8.028, 14.048, 0.0], [-2.007, 2.007, 1.419], [-2.007, 6.021, 1.419], [-10.034, 10.034, 1.419], [2.007, 2.007, 1.419], [-6.021, 6.021, 1.419], [-6.021, 10.034, 1.419], [-2.007, 4.014, 2.838], [-2.007, 8.028, 2.838], [-10.034, 12.041, 2.838], [2.007, 4.014, 2.838], [-6.021, 8.028, 2.838], [-6.021, 12.041, 2.838], [0.0, 0.0, 4.257], [0.0, 4.014, 4.257], [-8.028, 8.028, 4.257], [-8.028, 12.041, 4.257], [-4.014, 4.014, 4.257], [-4.014, 8.028, 4.257], [-0.0, 2.013, 5.647], [-0.031, 6.034, 5.682], [-8.045, 10.026, 5.665], [-8.007, 14.044, 5.676], [-4.038, 6.024, 5.694], [-3.982, 10.025, 5.71], [-10.037, 14.045, 7.052], [-2.003, 2.048, 7.046], [-6.037, 10.015, 7.06], [-2.046, 6.05, 7.117], [-6.012, 14.021, 7.128], [-5.998, 6.0, 7.196], [1.979, 4.05, 8.407], [-10.032, 12.058, 8.478], [-2.014, 4.029, 8.515], [-6.034, 11.965, 8.524], [-6.046, 8.079, 8.561], [-1.992, 7.98, 8.647], [3.958, 4.072, 9.824], [0.017, 4.108, 9.877], [-8.033, 12.104, 9.956], [-4.048, 12.028, 9.979], [-4.07, 8.16, 10.025], [0.086, 7.823, 10.039], [-4.114, 5.976, 11.139], [-8.735, 10.058, 11.135], [0.321, 2.076, 11.157], [-8.131, 14.159, 11.285], [-3.608, 10.131, 11.551], [0.839, 5.814, 11.524], [-0.48, 4.02, 12.58], [-3.497, 3.848, 12.634], [-5.124, 8.614, 12.63], [-10.045, 13.644, 12.644], [-7.975, 8.334, 12.658], [-10.341, 10.576, 12.759], [-1.148, 1.347, 12.728], [-5.646, 5.965, 12.843], [-7.699, 11.008, 12.878], [-3.019, 6.344, 13.008], [-5.54, 10.759, 13.546], [-0.861, 6.105, 13.617], [1.578, 3.627, 13.671], [-3.153, 8.44, 13.83], [-8.022, 13.129, 13.736], [-11.294, 12.39, 14.17], [-1.705, 2.986, 14.28], [-6.372, 7.688, 14.335], [-8.837, 9.893, 14.465], [-4.128, 5.192, 14.576], [-0.046, 4.458, 15.293], [-9.681, 14.026, 15.276], [-4.843, 9.252, 15.394], [-7.194, 11.528, 15.359], [2.678, 4.81, 15.326], [-4.455, 11.812, 15.4], [-2.449, 6.776, 15.478], [0.271, 7.082, 15.438], [-6.946, 14.351, 15.383], [-2.199, 9.644, 15.531], [-6.94, 9.471, 16.46], [-9.352, 11.934, 16.358], [0.276, 2.318, 16.339], [-2.118, 4.668, 16.474], [-4.549, 7.169, 16.509], [-3.777, 10.324, 17.185], [-6.138, 12.714, 17.041], [-8.569, 15.165, 16.979], [1.077, 5.489, 17.065], [-1.319, 7.937, 17.12], [-5.359, 8.748, 18.168], [-7.766, 11.147, 18.058], [-10.15, 13.555, 18.02], [-0.492, 3.888, 18.084], [-2.92, 6.314, 18.11], [-8.086, 8.436, 18.18], [-10.474, 10.83, 18.08], [-0.808, 1.196, 18.079], [-3.232, 3.572, 18.177], [-5.661, 6.012, 18.195], [-5.673, 10.87, 19.163], [-8.048, 13.258, 19.085], [1.615, 3.603, 19.095], [-0.809, 5.989, 19.144], [-3.241, 8.419, 19.177], [-6.481, 7.628, 19.84], [-8.865, 10.064, 19.788], [-11.248, 12.443, 19.736], [-1.606, 2.777, 19.785], [-4.033, 5.202, 19.81], [-4.878, 9.24, 20.821], [-7.274, 11.649, 20.804], [-9.655, 14.021, 20.763], [-0.019, 4.372, 20.791], [-2.444, 6.793, 20.794], [-4.563, 11.98, 20.881], [-6.956, 14.359, 20.824], [2.715, 4.69, 20.824], [0.301, 7.105, 20.853], [-2.124, 9.539, 20.874], [-6.982, 9.545, 21.879], [-9.37, 11.923, 21.844], [0.286, 2.269, 21.832], [-2.134, 4.697, 21.85], [-4.552, 7.128, 21.853], [-3.753, 10.352, 22.53], [-6.173, 12.75, 22.531], [-8.557, 15.115, 22.502], [1.089, 5.486, 22.496], [-1.341, 7.896, 22.509], [-5.347, 8.747, 23.505], [-7.758, 11.151, 23.541], [-10.15, 13.516, 23.478], [-0.518, 3.894, 23.47], [-2.969, 6.317, 23.501], [-8.085, 8.45, 23.604], [-10.47, 10.833, 23.563], [-0.82, 1.162, 23.535], [-3.255, 3.578, 23.547], [-5.65, 5.991, 23.549], [-5.638, 10.837, 24.608], [-8.042, 13.277, 24.575], [1.592, 3.572, 24.524], [-0.881, 6.011, 24.533], [-3.227, 8.444, 24.552], [-6.409, 7.603, 25.217], [-8.895, 10.082, 25.28], [-11.229, 12.444, 25.227], [-1.65, 2.744, 25.163], [-4.054, 5.199, 25.23]]}}, {"contact_face": "(010)", "contact_strains_percent": [6.9, -2.2], "area_angstrom2": 64.4, "formula": "Al32As28Ge32Ni35", "electron_barrier_eV": 0.8, "hole_barrier_eV": 1.2, "interface_energy_J_per_m2": 1.37, "rough_electron_barriers_at_the_semiconductors_upper_and_lower_faces_from_the_field_in_its_middle_eV": [0.89, 0.7], "k_mesh": [4, 4, 1], "largest_force_eV_per_angstrom": 0.052, "relaxation_settled": true, "thickest_mixed_layer_angstrom": 0.2, "contact_atoms": 67, "contact_atoms_over_3.6_angstrom_from_the_semiconductors": 39, "structure_from_the_learned_potential": {"lattice_angstrom": [[8.028, 0.0, 0.0], [0.0, 8.028, 0.0], [-0.479, -3.44, 34.728]], "species": ["Ge", "Ge", "Ni", "Ni", "Ge", "Ge", "Ni", "Ni", "Ni", "Ni", "Ge", "Ge", "Ni", "Ni", "Ge", "Ge", "Al", "Al", "Al", "Al", "Ni", "Ni", "As", "As", "As", "As", "Al", "Al", "Al", "Al", "As", "As", "As", "As", "Al", "Al", "Al", "Al", "As", "As", "As", "As", "Al", "Al", "Al", "Al", "As", "As", "As", "As", "Al", "Al", "Al", "Al", "As", "As", "As", "As", "Al", "Al", "Al", "Al", "As", "As", "As", "As", "Al", "Al", "Al", "Al", "As", "As", "As", "As", "Ni", "Al", "Al", "Al", "Al", "Ni", "Ge", "Ge", "Ge", "Ni", "Ge", "Ni", "Ni", "Ge", "Ni", "Ni", "Ge", "Ni", "Ge", "Ni", "Ge", "Ni", "Ni", "Ni", "Ni", "Ge", "Ge", "Ge", "Ge", "Ge", "Ge", "Ge", "Ge", "Ni", "Ni", "Ni", "Ni", "Ni", "Ni", "Ni", "Ni", "Ge", "Ge", "Ge", "Ge", "Ge", "Ge", "Ge", "Ge", "Ni", "Ni", "Ni", "Ni"], "cartesian_positions_angstrom": [[5.688, 1.466, -13.302], [1.675, 5.478, -13.303], [7.989, 1.303, -13.334], [3.976, 5.316, -13.334], [6.272, 6.108, -13.237], [2.257, 2.094, -13.236], [2.513, 7.786, -13.197], [6.528, 3.772, -13.198], [6.371, 7.865, -11.708], [2.356, 3.852, -11.706], [0.648, 7.678, -11.718], [4.661, 3.664, -11.718], [3.995, 1.344, -11.667], [8.008, 5.358, -11.666], [0.043, 2.95, -11.439], [4.057, 6.964, -11.438], [2.269, 1.905, -10.089], [6.282, 5.921, -10.088], [5.702, 1.773, -10.051], [1.686, 5.787, -10.05], [8.01, 1.052, -9.953], [3.995, 5.067, -9.953], [5.913, 3.869, -8.62], [1.897, 7.883, -8.62], [2.114, 3.853, -8.516], [6.127, 7.869, -8.515], [3.988, 0.011, -7.172], [8.003, 4.024, -7.171], [0.032, 0.019, -7.045], [4.047, 4.033, -7.043], [4.016, 6.059, -5.682], [4.013, 1.98, -5.681], [8.027, 5.994, -5.68], [8.029, 2.044, -5.682], [6.021, 2.007, -4.257], [6.021, 6.021, -4.257], [2.007, 2.007, -4.257], [2.007, 6.021, -4.257], [6.021, 4.014, -2.838], [6.021, 0.0, -2.838], [2.007, 4.014, -2.838], [2.007, 0.0, -2.838], [0.0, 0.0, -1.419], [0.0, 4.014, -1.419], [4.014, 0.0, -1.419], [4.014, 4.014, -1.419], [0.0, 2.007, 0.0], [0.0, 6.021, 0.0], [4.014, 2.007, 0.0], [4.014, 6.021, 0.0], [2.007, 6.021, 1.419], [2.007, 2.007, 1.419], [6.021, 6.021, 1.419], [6.021, 2.007, 1.419], [2.007, 0.0, 2.838], [2.007, 4.014, 2.838], [6.021, 0.0, 2.838], [6.021, 4.014, 2.838], [4.014, 4.014, 4.257], [4.014, 0.0, 4.257], [8.028, 4.014, 4.257], [8.028, 0.0, 4.257], [4.118, 6.022, 5.697], [4.029, 2.005, 5.67], [7.983, 6.021, 5.677], [7.986, 2.006, 5.671], [2.044, 6.07, 7.0], [1.973, 2.093, 7.053], [6.01, 1.947, 7.136], [6.065, 5.956, 7.223], [1.851, 0.044, 8.378], [2.061, 4.12, 8.448], [6.013, 3.852, 8.667], [5.824, 8.036, 8.7], [7.241, 1.956, 9.944], [8.008, 7.648, 10.01], [0.147, 4.228, 10.026], [3.912, 3.936, 10.11], [3.569, 0.137, 10.138], [5.822, 0.157, 11.229], [1.107, 2.012, 11.411], [5.23, 5.831, 11.434], [2.025, 6.6, 11.552], [7.679, 5.919, 11.635], [5.779, 2.515, 11.671], [3.473, 1.985, 11.674], [2.015, 4.282, 11.778], [4.323, 0.168, 13.124], [1.942, 0.449, 13.179], [5.989, 4.386, 13.215], [7.62, 7.657, 13.151], [7.472, 1.915, 13.279], [0.26, 4.199, 13.237], [3.486, 5.918, 13.33], [3.668, 3.629, 13.316], [3.526, 1.836, 14.833], [7.536, 5.903, 14.814], [1.976, 4.401, 14.892], [6.015, 0.358, 14.884], [1.191, 2.044, 14.884], [5.224, 6.066, 14.87], [1.813, 6.76, 14.841], [5.842, 2.683, 14.898], [3.651, 3.557, 16.506], [7.677, 7.578, 16.512], [4.301, 0.22, 16.518], [0.283, 4.25, 16.517], [3.479, 5.907, 16.477], [7.502, 1.893, 16.527], [1.978, 0.397, 16.527], [5.989, 4.409, 16.523], [3.504, 1.871, 18.184], [7.512, 5.889, 18.183], [2.009, 4.384, 18.15], [6.022, 0.365, 18.151], [1.166, 2.042, 18.18], [5.166, 6.053, 18.166], [1.838, 6.71, 18.155], [5.843, 2.695, 18.172], [3.654, 3.601, 19.809], [7.67, 7.613, 19.808], [4.337, 0.213, 19.815], [0.323, 4.232, 19.815], [3.461, 5.922, 19.85], [7.476, 1.909, 19.847], [1.992, 0.369, 19.811], [6.003, 4.388, 19.813]]}, "structure_relaxed_in_r2scan": {"lattice_angstrom": [[8.028, 0.0, 0.0], [0.0, 8.028, 0.0], [-0.474, -3.412, 34.767]], "species": ["Ge", "Ge", "Ni", "Ni", "Ge", "Ge", "Ni", "Ni", "Ni", "Ni", "Ge", "Ge", "Ni", "Ni", "Ge", "Ge", "Al", "Al", "Al", "Al", "Ni", "Ni", "As", "As", "As", "As", "Al", "Al", "Al", "Al", "As", "As", "As", "As", "Al", "Al", "Al", "Al", "As", "As", "As", "As", "Al", "Al", "Al", "Al", "As", "As", "As", "As", "Al", "Al", "Al", "Al", "As", "As", "As", "As", "Al", "Al", "Al", "Al", "As", "As", "As", "As", "Al", "Al", "Al", "Al", "As", "As", "As", "As", "Ni", "Al", "Al", "Al", "Al", "Ni", "Ge", "Ge", "Ge", "Ni", "Ge", "Ni", "Ni", "Ge", "Ni", "Ni", "Ge", "Ni", "Ge", "Ni", "Ge", "Ni", "Ni", "Ni", "Ni", "Ge", "Ge", "Ge", "Ge", "Ge", "Ge", "Ge", "Ge", "Ni", "Ni", "Ni", "Ni", "Ni", "Ni", "Ni", "Ni", "Ge", "Ge", "Ge", "Ge", "Ge", "Ge", "Ge", "Ge", "Ni", "Ni", "Ni", "Ni"], "cartesian_positions_angstrom": [[5.665, 1.454, -13.31], [1.653, 5.471, -13.306], [7.98, 1.284, -13.383], [3.965, 5.295, -13.366], [6.267, 6.092, -13.253], [2.257, 2.082, -13.256], [2.529, 7.773, -13.212], [6.539, 3.757, -13.216], [6.373, 7.828, -11.73], [2.356, 3.812, -11.723], [0.669, 7.693, -11.736], [4.683, 3.672, -11.728], [4.0, 1.339, -11.642], [8.012, 5.356, -11.641], [0.039, 2.946, -11.421], [4.052, 6.963, -11.414], [2.277, 1.901, -10.069], [6.291, 5.925, -10.066], [5.716, 1.827, -10.044], [1.696, 5.842, -10.039], [7.997, 1.03, -9.94], [3.979, 5.05, -9.941], [5.882, 3.892, -8.572], [1.864, 7.904, -8.567], [2.145, 3.877, -8.518], [6.149, 7.896, -8.511], [3.998, 0.017, -7.204], [8.015, 4.035, -7.208], [0.009, 0.026, -7.0], [4.028, 4.036, -7.001], [4.013, 6.082, -5.682], [4.015, 1.973, -5.682], [8.03, 5.989, -5.683], [8.028, 2.073, -5.683], [6.021, 2.007, -4.257], [6.021, 6.021, -4.257], [2.007, 2.007, -4.257], [2.007, 6.021, -4.257], [6.021, 4.014, -2.838], [6.021, 0.0, -2.838], [2.007, 4.014, -2.838], [2.007, 0.0, -2.838], [0.0, 0.0, -1.419], [0.0, 4.014, -1.419], [4.014, 0.0, -1.419], [4.014, 4.014, -1.419], [0.0, 2.007, 0.0], [0.0, 6.021, 0.0], [4.014, 2.007, 0.0], [4.014, 6.021, 0.0], [2.007, 6.021, 1.419], [2.007, 2.007, 1.419], [6.021, 6.021, 1.419], [6.021, 2.007, 1.419], [2.007, 0.0, 2.838], [2.007, 4.014, 2.838], [6.021, 0.0, 2.838], [6.021, 4.014, 2.838], [4.014, 4.014, 4.257], [4.014, 0.0, 4.257], [8.028, 4.014, 4.257], [8.028, 0.0, 4.257], [4.123, 6.021, 5.692], [3.991, 2.003, 5.676], [8.027, 6.017, 5.699], [7.996, 2.01, 5.655], [2.077, 6.048, 7.019], [1.96, 2.071, 7.082], [6.007, 1.944, 7.093], [6.087, 5.979, 7.242], [1.863, 0.014, 8.389], [2.063, 4.104, 8.469], [6.012, 3.836, 8.616], [5.826, 8.068, 8.669], [7.189, 1.943, 9.916], [7.991, 7.643, 9.99], [0.117, 4.226, 9.999], [3.948, 3.908, 10.094], [3.559, 0.125, 10.142], [5.75, 0.132, 11.224], [1.077, 2.027, 11.376], [5.186, 5.802, 11.423], [2.008, 6.626, 11.58], [7.69, 5.908, 11.635], [5.795, 2.497, 11.693], [3.459, 1.996, 11.675], [1.993, 4.289, 11.752], [4.314, 0.144, 13.122], [1.924, 0.475, 13.17], [6.006, 4.38, 13.204], [7.609, 7.672, 13.123], [7.49, 1.922, 13.332], [0.282, 4.193, 13.259], [3.443, 5.911, 13.379], [3.67, 3.638, 13.304], [3.559, 1.83, 14.791], [7.523, 5.919, 14.786], [1.978, 4.398, 14.954], [6.018, 0.338, 14.905], [1.219, 2.056, 14.905], [5.222, 6.057, 14.867], [1.774, 6.773, 14.851], [5.846, 2.693, 14.912], [3.674, 3.542, 16.506], [7.688, 7.569, 16.523], [4.292, 0.226, 16.518], [0.249, 4.263, 16.528], [3.483, 5.921, 16.468], [7.505, 1.898, 16.526], [1.983, 0.414, 16.55], [5.975, 4.422, 16.556], [3.513, 1.872, 18.213], [7.513, 5.895, 18.224], [2.012, 4.386, 18.097], [6.021, 0.37, 18.13], [1.172, 2.068, 18.186], [5.164, 6.075, 18.17], [1.831, 6.706, 18.164], [5.834, 2.694, 18.182], [3.641, 3.616, 19.818], [7.661, 7.638, 19.818], [4.341, 0.208, 19.831], [0.34, 4.23, 19.823], [3.463, 5.93, 19.84], [7.48, 1.926, 19.839], [1.973, 0.381, 19.81], [5.989, 4.392, 19.818]]}}, {"contact_face": "(001)", "contact_strains_percent": [4.1, 1.4], "area_angstrom2": 96.7, "formula": "Al47As42Ge52Ni61", "electron_barrier_eV": 0.93, "hole_barrier_eV": 1.06, "interface_energy_J_per_m2": 1.38, "depth_of_the_deepest_atom_whose_bonding_differs_from_the_bulks_angstrom": 4.0, "k_mesh": [4, 4, 1], "largest_force_eV_per_angstrom": 0.063, "relaxation_settled": true, "thickest_mixed_layer_angstrom": 0.9, "contact_atoms": 113, "contact_atoms_over_3.6_angstrom_from_the_semiconductors": 73, "structure_from_the_learned_potential": {"lattice_angstrom": [[4.014, 8.028, 0.0], [-8.028, 8.028, 0.0], [-0.935, -2.368, 36.412]], "species": ["Ge", "Ge", "Ge", "Ge", "Ge", "Ge", "Ge", "Ge", "Ge", "Ni", "Ni", "Ni", "Ni", "Ge", "Ni", "Ni", "Ni", "Ni", "Ni", "Ge", "Ni", "Ge", "Al", "Al", "Al", "Al", "Al", "Al", "As", "As", "As", "As", "As", "As", "Al", "Al", "Al", "Al", "Al", "Al", "As", "As", "As", "As", "As", "As", "Al", "Al", "Al", "Al", "Al", "Al", "As", "As", "As", "As", "As", "As", "Al", "Al", "Al", "Al", "Al", "Al", "As", "As", "As", "As", "As", "As", "Al", "Al", "Al", "Al", "Al", "Al", "As", "As", "As", "As", "As", "As", "Al", "Al", "Al", "Al", "Al", "Al", "As", "As", "As", "As", "As", "As", "Al", "Al", "Al", "Al", "Al", "Al", "As", "As", "As", "As", "As", "As", "Ni", "Al", "Al", "Al", "Al", "Al", "Ni", "Ni", "Ni", "Ni", "Ni", "Ni", "Ni", "Ni", "Ni", "Ni", "Ge", "Ge", "Ge", "Ge", "Ge", "Ge", "Ge", "Ge", "Ge", "Ge", "Ni", "Ni", "Ni", "Ni", "Ni", "Ni", "Ni", "Ni", "Ni", "Ni", "Ge", "Ge", "Ge", "Ge", "Ge", "Ge", "Ge", "Ge", "Ge", "Ge", "Ni", "Ni", "Ni", "Ni", "Ni", "Ni", "Ni", "Ni", "Ni", "Ni", "Ge", "Ge", "Ge", "Ge", "Ge", "Ge", "Ge", "Ge", "Ge", "Ge", "Ni", "Ni", "Ni", "Ni", "Ni", "Ni", "Ni", "Ni", "Ni", "Ni", "Ge", "Ge", "Ge", "Ge", "Ge", "Ge", "Ge", "Ge", "Ge", "Ge", "Ni", "Ni", "Ni", "Ni", "Ni", "Ni", "Ni", "Ni", "Ni", "Ni"], "cartesian_positions_angstrom": [[-1.661, 13.107, -13.683], [-0.014, 2.04, -13.549], [-2.49, 6.851, -13.543], [0.699, 8.28, -13.559], [-4.976, 11.723, -13.47], [-2.075, 9.419, -12.54], [0.619, 4.72, -12.445], [-2.732, 3.265, -12.176], [-4.99, 8.143, -12.199], [2.322, 9.122, -12.138], [-1.61, 5.334, -12.069], [-1.12, 11.6, -12.004], [-2.51, 14.312, -11.891], [3.262, 6.75, -11.911], [-7.307, 8.655, -11.874], [-4.061, 5.996, -11.922], [-4.107, 10.272, -11.824], [-0.017, 9.391, -11.481], [-0.298, 2.94, -11.316], [-0.338, 7.094, -11.119], [-5.529, 12.352, -11.125], [-3.192, 12.281, -11.007], [-6.115, 10.034, -10.299], [-2.581, 5.958, -9.99], [-1.703, 10.036, -9.956], [-5.365, 6.073, -9.856], [1.645, 6.189, -9.878], [1.841, 9.824, -9.894], [-6.032, 12.024, -8.658], [-5.976, 8.113, -8.591], [-2.034, 3.949, -8.604], [-2.042, 8.0, -8.56], [-1.987, 12.052, -8.476], [2.047, 7.994, -8.323], [-0.026, 4.004, -7.186], [-4.053, 12.061, -7.125], [-4.028, 8.082, -7.104], [-7.917, 8.023, -7.074], [-0.048, 7.99, -7.067], [-3.95, 3.992, -7.054], [0.016, 2.029, -5.702], [-0.011, 5.972, -5.692], [-0.016, 10.009, -5.668], [-4.013, 6.043, -5.699], [-4.014, 10.067, -5.682], [-4.004, 14.042, -5.679], [-2.007, 14.048, -4.257], [-6.021, 10.034, -4.257], [2.007, 6.021, -4.257], [-2.007, 2.007, -4.257], [-2.007, 6.021, -4.257], [-2.007, 10.034, -4.257], [-6.021, 8.028, -2.838], [2.007, 4.014, -2.838], [2.007, 8.028, -2.838], [-2.007, 4.014, -2.838], [-2.007, 8.028, -2.838], [-2.007, 12.041, -2.838], [-4.014, 4.014, -1.419], [-4.014, 8.028, -1.419], [-4.014, 12.041, -1.419], [0.0, 0.0, -1.419], [0.0, 4.014, -1.419], [0.0, 8.028, -1.419], [-4.014, 6.021, 0.0], [-4.014, 10.034, 0.0], [-4.014, 14.048, 0.0], [0.0, 2.007, 0.0], [0.0, 6.021, 0.0], [0.0, 10.034, 0.0], [2.007, 10.034, 1.419], [-2.007, 6.021, 1.419], [-2.007, 10.034, 1.419], [-6.021, 6.021, 1.419], [-6.021, 10.034, 1.419], [2.007, 6.021, 1.419], [-2.007, 4.014, 2.838], [-2.007, 8.028, 2.838], [-2.007, 12.041, 2.838], [-6.021, 8.028, 2.838], [2.007, 4.014, 2.838], [2.007, 8.028, 2.838], [0.0, 0.0, 4.257], [0.0, 4.014, 4.257], [0.0, 8.028, 4.257], [-4.014, 4.014, 4.257], [-4.014, 8.028, 4.257], [-4.014, 12.041, 4.257], [-0.024, 1.984, 5.672], [0.098, 6.055, 5.793], [-0.061, 10.042, 5.684], [-3.923, 6.042, 5.666], [-4.078, 10.0, 5.68], [-4.041, 14.049, 5.63], [-6.007, 6.069, 6.923], [-2.035, 2.043, 7.069], [-2.094, 10.013, 7.101], [-6.082, 9.864, 7.122], [-1.958, 6.088, 7.184], [2.178, 6.094, 7.324], [-1.83, 12.118, 8.312], [-5.706, 11.898, 8.423], [-1.595, 4.032, 8.531], [1.444, 8.223, 8.592], [-6.539, 7.854, 8.58], [-2.579, 8.076, 8.65], [3.346, 7.249, 9.4], [0.297, 11.383, 9.5], [-3.751, 13.06, 9.776], [-4.632, 6.955, 10.066], [-0.601, 8.37, 10.16], [0.744, 3.696, 10.269], [-2.253, 6.381, 10.467], [-4.918, 11.095, 10.542], [0.194, 1.336, 10.567], [-1.478, 12.715, 10.585], [1.63, 9.383, 10.694], [-1.462, 3.759, 10.922], [-3.299, 8.731, 11.005], [-6.805, 6.99, 11.023], [2.186, 5.461, 11.153], [-0.514, 10.435, 11.451], [-0.141, 6.023, 11.455], [-5.726, 9.184, 11.542], [-2.79, 10.956, 11.583], [2.935, 7.62, 11.662], [-3.457, 4.708, 11.748], [-0.411, 2.374, 12.586], [-2.768, 7.21, 12.706], [-2.006, 13.614, 12.73], [-5.176, 11.959, 12.754], [0.387, 8.763, 12.754], [0.514, 4.577, 13.199], [-2.655, 3.008, 13.211], [-5.112, 7.794, 13.272], [-1.975, 9.42, 13.282], [-4.311, 14.204, 13.321], [-3.094, 11.821, 13.927], [2.518, 8.584, 13.853], [-3.9, 5.448, 13.945], [-6.343, 10.174, 13.864], [-0.661, 6.952, 13.851], [-0.756, 11.163, 14.403], [-7.206, 7.961, 14.461], [-1.553, 4.747, 14.441], [-4.023, 9.583, 14.463], [1.63, 6.325, 14.463], [-1.448, 8.476, 15.494], [-3.846, 13.313, 15.562], [1.762, 10.097, 15.485], [-4.661, 6.92, 15.566], [0.96, 3.659, 15.499], [0.869, 7.846, 16.073], [-1.506, 12.664, 16.062], [0.059, 1.437, 16.079], [-2.319, 6.242, 16.075], [-4.738, 11.08, 16.102], [-0.313, 10.243, 16.685], [-6.75, 7.065, 16.725], [-1.126, 3.833, 16.694], [-3.521, 8.673, 16.725], [2.074, 5.433, 16.716], [-2.63, 10.908, 17.267], [2.954, 7.688, 17.264], [-3.448, 4.462, 17.251], [-5.871, 9.314, 17.26], [-0.244, 6.074, 17.278], [0.416, 8.745, 18.339], [-1.975, 13.571, 18.329], [-0.389, 2.343, 18.34], [-2.772, 7.154, 18.337], [-5.187, 11.975, 18.359], [-1.902, 9.402, 18.912], [-4.305, 14.22, 18.895], [-2.722, 2.954, 18.887], [-5.108, 7.797, 18.865], [0.525, 4.582, 18.909], [-3.088, 11.818, 19.538], [2.518, 8.589, 19.524], [-3.892, 5.369, 19.512], [-6.33, 10.208, 19.524], [-0.7, 6.976, 19.55], [-0.781, 11.176, 20.108], [-7.191, 7.957, 20.066], [-1.578, 4.718, 20.058], [-4.015, 9.598, 20.066], [1.632, 6.363, 20.108], [-1.45, 8.479, 21.185], [-3.823, 13.336, 21.176], [1.746, 10.066, 21.162], [-4.692, 6.859, 21.1], [1.003, 3.674, 21.195], [0.882, 7.828, 21.786], [-1.537, 12.661, 21.795], [0.07, 1.446, 21.677], [-2.352, 6.238, 21.687], [-4.71, 11.096, 21.767], [-0.288, 10.226, 22.372], [-6.678, 7.08, 22.358], [-1.121, 3.809, 22.303], [-3.646, 8.644, 22.273], [2.146, 5.405, 22.339]]}, "structure_relaxed_in_r2scan": {"lattice_angstrom": [[4.014, 8.028, 0.0], [-8.028, 8.028, 0.0], [-0.965, -2.354, 36.388]], "species": ["Ge", "Ge", "Ge", "Ge", "Ge", "Ge", "Ge", "Ge", "Ge", "Ni", "Ni", "Ni", "Ni", "Ge", "Ni", "Ni", "Ni", "Ni", "Ni", "Ge", "Ni", "Ge", "Al", "Al", "Al", "Al", "Al", "Al", "As", "As", "As", "As", "As", "As", "Al", "Al", "Al", "Al", "Al", "Al", "As", "As", "As", "As", "As", "As", "Al", "Al", "Al", "Al", "Al", "Al", "As", "As", "As", "As", "As", "As", "Al", "Al", "Al", "Al", "Al", "Al", "As", "As", "As", "As", "As", "As", "Al", "Al", "Al", "Al", "Al", "Al", "As", "As", "As", "As", "As", "As", "Al", "Al", "Al", "Al", "Al", "Al", "As", "As", "As", "As", "As", "As", "Al", "Al", "Al", "Al", "Al", "Al", "As", "As", "As", "As", "As", "As", "Ni", "Al", "Al", "Al", "Al", "Al", "Ni", "Ni", "Ni", "Ni", "Ni", "Ni", "Ni", "Ni", "Ni", "Ni", "Ge", "Ge", "Ge", "Ge", "Ge", "Ge", "Ge", "Ge", "Ge", "Ge", "Ni", "Ni", "Ni", "Ni", "Ni", "Ni", "Ni", "Ni", "Ni", "Ni", "Ge", "Ge", "Ge", "Ge", "Ge", "Ge", "Ge", "Ge", "Ge", "Ge", "Ni", "Ni", "Ni", "Ni", "Ni", "Ni", "Ni", "Ni", "Ni", "Ni", "Ge", "Ge", "Ge", "Ge", "Ge", "Ge", "Ge", "Ge", "Ge", "Ge", "Ni", "Ni", "Ni", "Ni", "Ni", "Ni", "Ni", "Ni", "Ni", "Ni", "Ge", "Ge", "Ge", "Ge", "Ge", "Ge", "Ge", "Ge", "Ge", "Ge", "Ni", "Ni", "Ni", "Ni", "Ni", "Ni", "Ni", "Ni", "Ni", "Ni"], "cartesian_positions_angstrom": [[-1.634, 13.076, -13.673], [0.008, 2.057, -13.536], [-2.476, 6.834, -13.538], [0.723, 8.276, -13.539], [-4.971, 11.733, -13.451], [-2.092, 9.366, -12.514], [0.633, 4.693, -12.432], [-2.732, 3.237, -12.18], [-4.994, 8.091, -12.237], [2.359, 9.127, -12.14], [-1.625, 5.297, -12.081], [-1.099, 11.552, -12.01], [-2.544, 14.319, -11.946], [3.298, 6.861, -11.819], [-7.236, 8.721, -11.856], [-4.062, 5.956, -11.925], [-4.147, 10.213, -11.829], [-0.018, 9.369, -11.474], [-0.325, 2.936, -11.301], [-0.323, 7.048, -11.184], [-5.518, 12.309, -11.101], [-3.192, 12.241, -11.114], [-6.13, 10.05, -10.228], [-2.547, 5.948, -9.995], [-1.75, 10.043, -9.96], [-5.426, 6.098, -9.898], [1.675, 6.201, -9.904], [1.848, 9.833, -9.902], [-6.022, 12.06, -8.629], [-5.978, 8.123, -8.561], [-2.038, 3.951, -8.587], [-2.069, 8.005, -8.551], [-1.979, 12.068, -8.488], [2.024, 8.005, -8.323], [-0.024, 4.013, -7.18], [-4.033, 12.079, -7.126], [-4.034, 8.092, -7.082], [-7.93, 8.024, -7.072], [-0.07, 7.985, -7.073], [-3.964, 3.988, -7.053], [0.014, 2.03, -5.697], [-0.012, 5.975, -5.681], [-0.015, 10.005, -5.663], [-4.013, 6.041, -5.688], [-4.014, 10.085, -5.67], [-4.004, 14.049, -5.667], [-2.007, 14.048, -4.257], [-6.021, 10.034, -4.257], [2.007, 6.021, -4.257], [-2.007, 2.007, -4.257], [-2.007, 6.021, -4.257], [-2.007, 10.034, -4.257], [-6.021, 8.028, -2.838], [2.007, 4.014, -2.838], [2.007, 8.028, -2.838], [-2.007, 4.014, -2.838], [-2.007, 8.028, -2.838], [-2.007, 12.041, -2.838], [-4.014, 4.014, -1.419], [-4.014, 8.028, -1.419], [-4.014, 12.041, -1.419], [0.0, 0.0, -1.419], [0.0, 4.014, -1.419], [0.0, 8.028, -1.419], [-4.014, 6.021, 0.0], [-4.014, 10.034, 0.0], [-4.014, 14.048, 0.0], [0.0, 2.007, 0.0], [0.0, 6.021, 0.0], [0.0, 10.034, 0.0], [2.007, 10.034, 1.419], [-2.007, 6.021, 1.419], [-2.007, 10.034, 1.419], [-6.021, 6.021, 1.419], [-6.021, 10.034, 1.419], [2.007, 6.021, 1.419], [-2.007, 4.014, 2.838], [-2.007, 8.028, 2.838], [-2.007, 12.041, 2.838], [-6.021, 8.028, 2.838], [2.007, 4.014, 2.838], [2.007, 8.028, 2.838], [0.0, 0.0, 4.257], [0.0, 4.014, 4.257], [0.0, 8.028, 4.257], [-4.014, 4.014, 4.257], [-4.014, 8.028, 4.257], [-4.014, 12.041, 4.257], [-0.003, 1.984, 5.668], [0.081, 6.051, 5.781], [-0.055, 10.04, 5.68], [-3.926, 6.043, 5.66], [-4.075, 10.006, 5.681], [-4.057, 14.051, 5.63], [-6.015, 6.078, 6.916], [-2.013, 2.023, 7.055], [-2.094, 10.025, 7.107], [-6.068, 9.885, 7.151], [-1.971, 6.073, 7.198], [2.143, 6.1, 7.314], [-1.81, 12.133, 8.298], [-5.678, 11.938, 8.436], [-1.582, 4.004, 8.493], [1.485, 8.206, 8.575], [-6.521, 7.86, 8.572], [-2.568, 8.074, 8.63], [3.399, 7.243, 9.436], [0.291, 11.38, 9.468], [-3.727, 13.065, 9.802], [-4.614, 6.989, 10.074], [-0.566, 8.368, 10.102], [0.745, 3.701, 10.293], [-2.246, 6.396, 10.483], [-4.902, 11.114, 10.557], [0.206, 1.337, 10.59], [-1.465, 12.733, 10.59], [1.655, 9.375, 10.707], [-1.497, 3.736, 10.876], [-3.203, 8.758, 10.947], [-6.776, 6.993, 11.052], [2.184, 5.446, 11.172], [-0.526, 10.407, 11.395], [-0.137, 6.074, 11.485], [-5.707, 9.21, 11.547], [-2.789, 10.987, 11.607], [2.933, 7.608, 11.673], [-3.443, 4.704, 11.746], [-0.437, 2.379, 12.581], [-2.756, 7.236, 12.691], [-1.994, 13.595, 12.74], [-5.166, 11.948, 12.774], [0.38, 8.764, 12.733], [0.53, 4.582, 13.171], [-2.679, 3.01, 13.218], [-5.138, 7.78, 13.258], [-1.951, 9.438, 13.28], [-4.314, 14.199, 13.342], [-3.089, 11.825, 13.95], [2.504, 8.588, 13.862], [-3.886, 5.462, 13.945], [-6.354, 10.182, 13.87], [-0.664, 6.965, 13.87], [-0.748, 11.164, 14.426], [-7.211, 7.952, 14.477], [-1.534, 4.737, 14.441], [-4.015, 9.556, 14.461], [1.63, 6.313, 14.476], [-1.468, 8.496, 15.494], [-3.856, 13.325, 15.577], [1.751, 10.109, 15.476], [-4.669, 6.935, 15.558], [0.953, 3.666, 15.5], [0.858, 7.838, 16.062], [-1.507, 12.662, 16.057], [0.058, 1.434, 16.078], [-2.318, 6.236, 16.065], [-4.732, 11.071, 16.088], [-0.316, 10.24, 16.698], [-6.744, 7.062, 16.739], [-1.134, 3.825, 16.702], [-3.528, 8.666, 16.741], [2.069, 5.42, 16.729], [-2.64, 10.922, 17.265], [2.944, 7.706, 17.264], [-3.458, 4.48, 17.254], [-5.883, 9.339, 17.267], [-0.253, 6.087, 17.278], [0.429, 8.733, 18.332], [-1.963, 13.558, 18.324], [-0.38, 2.327, 18.334], [-2.762, 7.138, 18.33], [-5.18, 11.96, 18.352], [-1.9, 9.404, 18.89], [-4.306, 14.225, 18.865], [-2.723, 2.962, 18.869], [-5.098, 7.815, 18.839], [0.511, 4.587, 18.892], [-3.087, 11.824, 19.546], [2.516, 8.594, 19.531], [-3.887, 5.368, 19.518], [-6.335, 10.227, 19.542], [-0.69, 6.982, 19.558], [-0.773, 11.163, 20.098], [-7.18, 7.957, 20.043], [-1.573, 4.703, 20.068], [-4.009, 9.591, 20.074], [1.646, 6.346, 20.102], [-1.464, 8.478, 21.169], [-3.824, 13.348, 21.158], [1.737, 10.088, 21.149], [-4.702, 6.874, 21.072], [1.004, 3.7, 21.198], [0.893, 7.827, 21.771], [-1.547, 12.656, 21.772], [0.062, 1.448, 21.648], [-2.358, 6.233, 21.676], [-4.712, 11.094, 21.776], [-0.305, 10.211, 22.349], [-6.695, 7.093, 22.324], [-1.11, 3.81, 22.321], [-3.66, 8.628, 22.278], [2.167, 5.423, 22.325]]}}], "notes_on_the_results": {"notes": ["in cells 1 and 2 the two interfaces together are rich in the semiconductor's anions, as the search could choose among a face's endings and add atoms; a real contact with fewer to draw on could have another barrier", "the search could add or remove atoms at the chemical potentials given, as if from a reservoir, and the interface energy includes what that gained; had the two crystals been their only source, with pure elements left over, the same cells would give 1.86 J/m², or less if those elements reacted in turn"]}, "run_times": ["structure search with the learned potential PET-MAD, 7 runs (127 to 254 atoms): 789 to 1,968 s each on 16 vCPUs (AMD EPYC, Intel Xeon).", "r²SCAN relaxation in our DFT code, 2 runs (214 to 231 atoms): 182 to 318 s each on 60 vCPUs (AMD EPYC, Intel Xeon).", "r²SCAN single point in our DFT code (214 atoms): 911 s on 60 vCPUs (AMD EPYC).", "r²SCAN single point in our DFT code, 2 runs (202 to 231 atoms): 226 to 341 s each on 60 vCPUs (Intel Xeon).", "r²SCAN relaxation in our DFT code, 2 runs (127 to 202 atoms): 175 to 503 s each on 16 vCPUs (AMD EPYC).", "r²SCAN single point in our DFT code (127 atoms): 220 s on 16 vCPUs (Intel Xeon)."]}